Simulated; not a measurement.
{"formula": "YPdIn4", "space_group": "Cmcm", "property": "orbital make-up of the electronic states", "method": {"name": "r²SCAN, with Löwdin's projections of the states", "program": "our DFT code", "known_error": "In our tests on 61 crystals, our DFT code and VASP agreed within 0.05 eV on a centre and 1 point on a share nine times in ten, but another choice of orbitals often changes a share by 10 to 60% of itself, and typically moves a centre by 0.1 eV, or by 0.3 for an early metal's d and 0.7 for a metal's p."}, "notes": ["Our DFT code projects the states on free atoms' orbitals, made orthogonal by Löwdin's method, and our own script averages over energy, so counts and shares are approximate.", "A shell's centre is the mean energy of the middle 80% of its filled states, over all its element's atoms, and its marks are the means around their 10% and 90% points. Its count includes its share of the bonds, so a formally empty shell has one too.", "Energies are from the Fermi level, and states are counted down to −12 eV, or −17 for Y 4d, In 5s and In 5p. A shell may have gaps between its marks, so its centre is a mean and needn't be a level. Weight in a distant band can pull a mark far out, and the centre too.", "Densities of states are of both spins, and are converged to about 5%, except beside narrow peaks and in dips. Those at the Fermi level are averaged over about 0.1 eV, so beside a steep edge they take in its tail.", "The rest of the states lies in shells that aren't named, such as most elements' outer s, or in no orbital, as between the atoms. Most metals' empty p shells aren't projected on, so their neighbours' counts and shares take in part of that weight.", "The d shell of Y is wide enough to take in part of the neighbours' states, so its weight in the filled states and at the Fermi level can be too high.", "These states are calculated without spin–orbit coupling, which would split In 5p."], "values": {"filled_shells": {"Y 4d": {"electrons_per_atom": 2.0, "centre_eV": -2.29, "lower_mark_eV": -6.2, "upper_mark_eV": -0.4}, "Pd 4d": {"electrons_per_atom": 9.3, "centre_eV": -3.7, "lower_mark_eV": -4.9, "upper_mark_eV": -2.4}, "In 5s": {"electrons_per_atom": 1.1, "centre_eV": -5.9, "lower_mark_eV": -8.9, "upper_mark_eV": -1.9}, "In 5p": {"electrons_per_atom": 2.1, "centre_eV": -3.37, "lower_mark_eV": -7.5, "upper_mark_eV": -0.8}}, "states_at_the_fermi_level_per_eV_per_atom": 0.26, "mean_states_per_eV_per_atom_in_ranges_from_the_fermi_level": {"−1.5 to 0 eV": 0.41, "−0.3 to 0 eV": 0.29, "0 to 0.3 eV": 0.3, "0 to 1.5 eV": 0.45}, "shares_at_the_fermi_level_percent": {"In 5p": 45, "Y 4d": 31, "In 5s": 12, "Pd 4d": 7, "the rest": 4}, "states_at_the_fermi_level_per_eV_per_atom_of_its_element": {"Y 4d": 0.48, "Pd 4d": 0.11, "In 5s": 0.048, "In 5p": 0.18}}, "structure": {"cell": {"a": 4.448, "b": 16.516, "c": 7.5}, "sites": [["Y", "4c", 0, 0.3746, 0.25], ["Pd", "4c", 0, 0.727, 0.25], ["In", "4a", 0, 0, 0], ["In", "4c", 0, 0.5644, 0.25], ["In", "8f", 0, 0.1819, 0.0487]], "relaxed_in": "r²SCAN", "starting_structure": "a calculated one from the Alexandria database"}, "ground_state": {"method": "r²SCAN", "program": "our DFT code", "energy_above_hull_meV_per_atom": 35, "magnetic_order": "none"}, "notes_on_the_results": {"notes": ["Within 1.5 eV of the Fermi level the density of states, per eV and atom and averaged over about 0.1 eV, is highest (0.73) at +1.40 eV. Within 1.5 eV of the Fermi level it is lowest (0.25) at +0.05 eV."]}, "run_times": {"this_property": ["Our DFT code, r²SCAN single point with density of states (12 atoms, 320 k-points, 2,025-point k-mesh for the density of states): 71 s on 16 vCPUs (Intel Xeon)."]}}